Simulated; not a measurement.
{"subject": "Segregation of C as an interstitial to the Σ5 (310)[001] symmetric tilt boundary of Al3Sc (L12)", "series": ["Guests as interstitials at the Σ5 (310)[001] symmetric tilt boundary of Al3Sc (L12), in which the guest changes", "C as an interstitial at the grain boundaries of Al3Sc (L12), in which the boundary changes"], "method": "Plane-wave PAW r²SCAN, at a cutoff of 390 eV, with no spin–orbit coupling, zero-point energy or entropy. The periodic cell has 176 sites and one guest for every 1.06 nm² of the boundary, 8.2 Å from its images. Its size is fixed, and its second boundary, whose atoms are held, is 14.6 Å away. The learned potential PET-MAD proposed forms at the boundary from 66 starts. r²SCAN relaxed 6 of those forms, mostly the likeliest to be lowest. The perfect crystal, in a cell of 108 sites, was searched likewise. The potential also started the guest on the host's sites, with that atom pushed into a hole or onto the face, and in further holes. Forms that DFT found lower from those are included. Throughout, the perfect crystal included, the guest is an added atom. It may prefer another sort of site, which isn't compared here. A guest beside a vacancy wasn't tried, and a large one may lie lower there. Relaxations ran to 0.015 eV/Å, looser than the program's default, on 4 k-points with a Gaussian smearing of 0.25 eV. Each energy is a single point on 19 k-points, at a smearing of 0.15 eV, with a search for lower electronic states, extrapolated to no smearing. In those the program solves a few k-points and interpolates to the rest, which isn't its default, and the search's trials take a coarser mesh. The other cells' meshes are about as dense. The other methods are such single points on r²SCAN's lowest structures, scaled to their own volume of Al3Sc: PBEsol (390 eV, lengths × 0.9961) and RPBE (390 eV, lengths × 1.0128). Neighbours are an element's atoms up to 1.25 times as far as its nearest. A Bader charge is left out where the program warned that the basins are ill-defined. A segregation energy is a form's energy less that of the guest's lowest form in the perfect crystal, so a negative one means that the boundary binds it. Whether the guest would dissolve or precipitate isn't tested.", "known_errors": "In our tests on 6 cases in conducting compounds, twice the area moved the lowest segregation energy by 0.03 eV on average (3% of the mean size, and at most 0.05 eV), and the change in the work of separation by 0.02 eV on average (2% of the mean size, and at most 0.03 eV). Harder searches on other potentials found a form over 0.05 eV lower, in the bulk or at the boundary, in 1 of 20 random cases, and on the faces in 1 of 20. The wider cells were of NiAl, RuAl and TiN, the searches were in those, ZrN and TaN, and neither had a silicide or an antisite. An added guest in a conducting compound has many forms. ", "lab_check": "Too few measurements could be compared to pass or fail our segregation energies in conducting compounds. Against the only one, a loosely measured free energy in NiAl, r²SCAN bound the guest too strongly, by 438% of the measured size.", "clean_boundary": {"method": "r²SCAN", "crystal": "L12", "sigma": 5, "disorientation_deg": 36.87, "energy_J_m2": 0.948, "excess_volume_A": 0.36, "work_of_separation_J_m2": 2.34, "roomiest_hole_radius_A": 2.33, "roomiest_hole_radius_in_the_bulk_A": 2.04, "repeat_in_coincidence_cells": 1, "found_by": "A search of 14,203 trials on interatomic potentials, ranked by the learned PET-MAD, varied the grains' slide, the boundary's number of atoms and its repeat, at the crystal's composition. r²SCAN relaxed the lowest candidates, and this is the lowest of those that ended soundly, or the simplest that ties with it."}, "in_the_perfect_crystal": [{"form": "interstitial", "r²SCAN": {"nearest_site_of_the_clean_cell_A": 2.04, "guest_to_neighbours_A": {"Al": [2.03, 2.03, 2.03, 2.03], "Sc": [2.17, 2.17]}, "guest_Voronoi_volume_A3": 8.9, "largest_move_of_the_host_A": 0.13, "guest_Bader_charge_e": -3.26}}], "at_the_boundary": [{"form": "interstitial, 2.8 Å from the plane", "such_places_per_nm2": 1.89, "r²SCAN": {"nearest_site_of_the_clean_cell_A": 2.04, "guest_to_neighbours_A": {"Al": [2.04, 2.04, 2.08], "Sc": [2.21, 2.21, 2.38]}, "guest_Voronoi_volume_A3": 10.1, "largest_move_of_the_host_A": 0.15, "segregation_energy_eV": -0.86}}, {"form": "interstitial, 0.9 Å from the plane", "such_places_per_nm2": 1.89, "r²SCAN": {"nearest_site_of_the_clean_cell_A": 1.79, "guest_to_neighbours_A": {"Al": [1.98, 1.98, 1.98, 1.99], "Sc": [2.22]}, "guest_Voronoi_volume_A3": 10.5, "largest_move_of_the_host_A": 0.19, "guest_Bader_charge_e": -3.12, "segregation_energy_eV": -0.62}}, {"form": "interstitial, on the plane", "such_places_per_nm2": 1.89, "r²SCAN": {"nearest_site_of_the_clean_cell_A": 1.84, "guest_to_neighbours_A": {"Al": [1.97, 2.08, 2.12, 2.12], "Sc": [2.22, 2.22]}, "guest_Voronoi_volume_A3": 9.8, "largest_move_of_the_host_A": 0.32, "segregation_energy_eV": -0.57}}, {"form": "interstitial, 1.8 Å from the plane", "such_places_per_nm2": 1.89, "r²SCAN": {"nearest_site_of_the_clean_cell_A": 1.96, "guest_to_neighbours_A": {"Al": [1.99, 2.04, 2.08], "Sc": [2.18, 2.18, 2.47]}, "guest_Voronoi_volume_A3": 10.1, "largest_move_of_the_host_A": 0.21, "segregation_energy_eV": -0.43}}, {"form": "interstitial, 1.3 Å from the plane", "such_places_per_nm2": 1.89, "r²SCAN": {"nearest_site_of_the_clean_cell_A": 1.78, "guest_to_neighbours_A": {"Al": [1.96, 2.02, 2.02, 2.07, 2.07], "Sc": [2.24]}, "guest_Voronoi_volume_A3": 8.7, "largest_move_of_the_host_A": 0.18, "segregation_energy_eV": -0.41}}, {"form": "interstitial, 0.4 Å from the plane", "such_places_per_nm2": 1.89, "r²SCAN": {"nearest_site_of_the_clean_cell_A": 2.04, "guest_to_neighbours_A": {"Al": [2.06, 2.09, 2.15], "Sc": [2.23, 2.23, 2.41]}, "guest_Voronoi_volume_A3": 10.5, "largest_move_of_the_host_A": 0.15, "guest_Bader_charge_e": -2.94, "segregation_energy_eV": -0.39}}], "lowest_form": {"segregation_energy_eV": {"r²SCAN": -0.86, "PBEsol": -0.82, "RPBE": -0.75}, "agreement": "The methods agree on the sign. In r²SCAN, PBEsol and RPBE the boundary binds the guest. They span 0.11 eV, or 13% of the largest."}, "cohesion": {"method": "The cell is parted at the weakest cut that was found for the clean boundary (others may be as weak) by 13 Å of vacuum, with a dipole correction, and relaxed. The change in the work of separation is the guest's energy on the faces less that in its lowest form at the boundary (Rice and Wang's measure), so a positive one strengthens it and a negative one embrittles it. This is ideal brittle parting, with no plasticity, and it matters only as far as the guest gathers there. r²SCAN relaxed 6 of the potential's forms on the faces.", "lab_check": "Too few measurements could be compared to pass or fail our changes to cohesion in conducting compounds. r²SCAN had the right sign for 0 of 2 guests that mechanical tests find to strengthen NiAl's boundaries, or for 2 of 2 with the guest left where the cut finds it. No other compound was checked.", "with_the_guest_in_its_lowest_form_on_or_just_under_either_face": {"form": "added, 1.8 Å beneath the outermost plane of a face that ends in Al, though open to the vacuum", "r²SCAN": {"guest_to_neighbours_A": {"Al": [1.99, 2.02, 2.1], "Sc": [2.17, 2.17]}, "largest_move_of_the_host_A": 0.16, "guest_Bader_charge_e": -2.94, "change_in_work_function_eV": 0.0, "segregation_energy_eV": -1.02}, "change_in_work_of_separation_eV_per_guest": {"r²SCAN": -0.16, "PBEsol": -0.11, "RPBE": -0.2}, "at_this_coverage": {"r²SCAN": {"J_m2": -0.02, "percent_of_the_clean_work": -1.0}}, "agreement": "The methods agree on the sign. In r²SCAN, PBEsol and RPBE it lowers the work of separation of the boundary. They span 0.09 eV, or 45% of the largest."}, "with_the_guest_left_where_that_cut_finds_it": {"form": "added, 2.5 Å beneath the outermost plane of a face that ends in Al, though open to the vacuum", "r²SCAN": {"guest_to_neighbours_A": {"Al": [1.99, 1.99, 2.04], "Sc": [2.12, 2.21]}, "largest_move_of_the_host_A": 0.22, "guest_Bader_charge_e": -2.9, "change_in_work_function_eV": 0.01, "segregation_energy_eV": -0.88}, "change_in_work_of_separation_eV_per_guest": {"r²SCAN": -0.01, "PBEsol": 0.04, "RPBE": -0.07}, "at_this_coverage": {"r²SCAN": {"J_m2": 0.0, "percent_of_the_clean_work": -0.1}}, "agreement": "In RPBE it lowers the work of this parting, which isn't the easiest. In r²SCAN and PBEsol the value is within 0.05 eV of zero. They span 0.11 eV, or 157% of the largest."}}, "structure": {"about": "The lowest form at the boundary, relaxed in r²SCAN, in Å, from the guest outwards. The boundary is normal to z.", "cell": [[8.173, 0.0, 0.0], [4.087, 12.923, 0.0], [0.0, 0.0, 29.149]], "atoms": "C 0.00 0.00 0.00; Al 2.04 0.05 0.00; Al -2.04 0.05 0.00; Al 0.00 -0.66 -1.97; Sc 0.00 -2.10 0.67; Sc 0.00 2.01 -0.92; Sc 0.00 0.84 2.23; Al -2.09 -1.27 2.46; Al 2.09 -1.27 2.46; Al 2.08 2.71 1.00; Al -2.08 2.71 1.00; Al 2.06 -2.59 -1.43; Al -2.06 -2.59 -1.43; Al 2.06 1.29 -2.77; Al -2.06 1.29 -2.77; Al 0.00 -1.77 3.97; Al 0.00 4.48 0.54; Sc -4.09 -2.00 0.55; Sc 4.09 1.94 -0.89; Al 2.08 -4.03 0.90; Al -2.08 -4.02 0.89; Al -4.09 -0.67 -2.09; Sc 0.00 -3.23 -3.36; Al 2.06 3.91 -1.51; Al -2.06 3.91 -1.51; Al 0.00 -4.60 -0.78; Al -2.05 -1.29 -4.03; Al 2.05 -1.29 -4.03; Sc 0.00 0.65 -4.66; Al 0.00 3.25 -3.46; Sc 4.09 0.90 2.35; Al 2.03 2.71 3.64; Al -2.03 2.71 3.64; Al -2.04 0.20 4.65; Al 2.05 0.20 4.65; Al -2.02 -3.81 3.43; Al 2.02 -3.81 3.43; Al 0.00 1.99 5.28; Al 2.05 5.10 2.25; Al -2.05 5.10 2.25; Al -4.08 -1.78 4.04; Al 4.09 4.50 0.51; Sc 0.00 -5.78 2.00; Al 0.00 4.63 4.02; Sc 0.00 5.79 -2.13; Al 2.04 -5.17 -2.74; Al -2.04 -5.17 -2.74; Al -4.09 -4.59 -0.79; Sc -4.09 -3.23 -3.38; Al 4.09 3.24 -3.44; Sc 4.09 0.64 -4.69; Al 0.00 -1.92 -5.96; Al -2.04 2.59 -5.37; Al 2.04 2.59 -5.37; Al 0.00 -0.52 6.63; Al 2.04 6.41 -0.15; Al -2.04 6.41 -0.15; Sc -2.04 -2.45 5.99; Sc 2.04 -2.46 5.99; Al 0.00 -4.42 5.22; Al -2.04 -3.86 -5.33; Al 2.04 -3.86 -5.33; Al 2.04 5.19 -4.08; Al -2.04 5.19 -4.08; Al -2.04 0.00 -6.65; Al 2.04 0.00 -6.65; Al 4.09 1.99 5.28; Sc -4.09 -5.80 2.02; Al 4.09 4.63 4.04; Sc 4.09 5.81 -2.14; Al 0.00 -5.80 -4.70; Al -4.09 -1.93 -5.99; Al -2.04 3.98 6.03; Al 2.05 3.98 6.03; Sc 0.00 4.54 -6.02; Al 0.00 1.94 -7.31; Sc -2.04 1.39 7.32; Sc 2.04 1.39 7.32; Al -4.08 -0.52 6.64; Al -4.08 -4.42 5.21; Sc -2.04 -6.36 4.74; Sc 2.05 -6.36 4.74; Al -4.09 -5.81 -4.69; Al 0.00 -3.11 7.93; Sc 0.00 -4.49 -7.26; Sc 4.09 4.54 -6.02; Al -2.05 -2.58 -7.94; Al 4.09 1.94 -7.31; Al 2.05 -2.58 -7.94; Sc 0.00 -0.66 -8.57; Al 0.00 3.34 7.93; Al 0.00 5.92 6.63; Al -2.04 -1.18 8.59; Al 2.05 -1.18 8.59; Al -2.04 -5.05 7.27; Al -2.04 3.90 -7.95; Al 2.05 -5.05 7.27; Al 2.05 3.90 -7.95; Al 0.00 0.75 9.25; Al -4.09 -3.11 7.93; Sc -4.08 -4.49 -7.26; Al -2.04 -6.44 -6.65; Al 2.04 -6.44 -6.65; Sc -4.08 -0.65 -8.58; Al 4.09 3.34 7.93; Al -2.04 1.30 -9.36; Al 2.04 1.30 -9.37; Al 4.09 5.92 6.64; Al 4.09 0.75 9.25; Sc -2.04 5.28 8.57; Sc 2.05 5.28 8.57; Al 0.00 5.83 -8.55; Sc 0.00 3.25 -9.85; Al -2.04 2.70 9.89; Al 2.05 2.70 9.89; Al 0.00 -3.30 -9.94; Al 0.00 -1.82 10.52; Sc -2.04 -3.75 9.89; Sc 2.05 -3.75 9.89; Al -2.04 -5.09 -9.29; Al 2.04 -5.09 -9.29; Al 0.00 -5.69 9.22; Al -2.04 -1.34 -10.59; Al 2.05 -1.34 -10.59; Al 4.09 5.83 -8.54; Sc 4.09 3.25 -9.85; Al 0.00 0.67 -11.15; Al -4.08 -3.30 -9.94; Sc -2.04 0.12 11.20; Sc 2.05 0.12 11.20; Al -4.08 -1.82 10.52; Al 0.00 4.64 10.51; Al -4.08 -5.69 9.22; Al 4.09 0.67 -11.15; Al -2.04 5.19 -10.56; Al 2.05 5.19 -10.56; Al 0.00 2.06 11.85; Al 4.09 4.64 10.51; Al 0.00 -1.89 -12.18; Al 0.00 -5.83 -10.93; Al 0.00 -4.39 11.82; Al 4.09 2.06 11.85; Al -2.04 -2.45 12.52; Al 2.05 -2.45 12.52; Al -4.08 -1.89 -12.18; Al -2.04 -6.34 11.15; Al 2.05 -6.34 11.15; Sc -2.04 2.68 -12.57; Sc 2.05 2.68 -12.57; Sc -2.04 -4.03 -12.22; Sc 2.05 -4.03 -12.22; Al -4.08 -5.83 -10.93; Al 0.00 -0.56 13.14; Al 0.00 4.72 -12.34; Sc -2.04 4.01 12.45; Sc 2.05 4.01 12.45; Al -4.08 -4.39 11.82; Al 0.00 0.87 -13.68; Al -4.08 -0.56 13.14; Al 4.09 4.72 -12.34; Al -2.04 1.47 13.79; Al 2.05 1.47 13.79; Sc -2.04 -1.12 -14.01; Sc 2.05 -1.12 -14.01; Al 4.09 0.87 -13.68; Al 0.00 5.93 13.08; Sc -2.04 -5.05 13.69; Sc 2.05 -5.05 13.69; Al 0.00 -5.76 -13.58; Al 0.00 3.39 14.43; Al 0.00 -3.15 14.54; Al 4.09 5.93 13.08; Al -2.04 5.35 -14.05; Al 2.05 5.35 -14.05; Al -4.08 -5.76 -13.58; Al 4.09 3.39 14.43; Al -4.08 -3.15 14.54"}, "run_times": ["relaxations with the learned potential PET-MAD, which propose the guest's sites, 4 runs (108 to 176 atoms): 140 to 313 s each on 16 vCPUs (AMD EPYC, Intel Xeon).", "r²SCAN relaxation, 18 runs (108 to 177 atoms): 45 to 353 s each on 8 vCPUs (AMD EPYC, Intel Xeon).", "r²SCAN single point, with a search for lower electronic states, in the DFT code, 2 runs (108 to 109 atoms): 245 to 312 s each on 8 vCPUs (AMD EPYC).", "PBEsol stresses of the perfect crystal, for its lattice, in the DFT code (4 atoms): 5 s on 16 vCPUs (AMD EPYC).", "PBEsol single point, with a search for lower electronic states, in the DFT code, 2 runs (108 to 109 atoms): 105 to 123 s each on 8 vCPUs (AMD EPYC).", "RPBE stresses of the perfect crystal, for its lattice, in the DFT code (4 atoms): 5 s on 16 vCPUs (AMD EPYC).", "RPBE single point, with a search for lower electronic states, in the DFT code, 2 runs (108 to 109 atoms): 108 to 111 s each on 8 vCPUs (AMD EPYC).", "r²SCAN single point, with a search for lower electronic states, in the DFT code (176 atoms): 638 s on 16 vCPUs (Intel Xeon).", "r²SCAN single point, with a search for lower electronic states, in the DFT code, 8 runs (176 to 177 atoms): 32 to 54 s each on one H200.", "PBEsol single point, with a search for lower electronic states, in the DFT code, 4 runs (176 to 177 atoms): 23 to 31 s each on one H200.", "RPBE single point, with a search for lower electronic states, in the DFT code, 4 runs (176 to 177 atoms): 22 to 36 s each on one H200.", "r²SCAN single point, with a search for lower electronic states, in the DFT code (177 atoms): 59 s on one H100.", "PBEsol single point, with a search for lower electronic states, in the DFT code (177 atoms): 33 s on one H100.", "RPBE single point, with a search for lower electronic states, in the DFT code (177 atoms): 35 s on one H100."]}